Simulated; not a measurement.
{"formula": "Co4RhIr", "space_group": "F-43m", "property": "magnetic ground state among collinear orders", "method": {"name": "r²SCAN", "program": "dft", "known_error": "On metals of V to Ni other than oxides and halides in our tests, it told rightly whether a magnet has a net moment or is an antiferromagnet in 82 of 96, made strong magnets' net moments 14% too large on average, and gave moments to 13 of 22 that have no magnetic order. Its competing phases and elements may have used any of our builds. Put on one zero, their energies agreed within 0.13 meV per atom in nine of ten, but about one magnetic run in fifty ended in another state."}, "notes": ["The moments are spins alone, and a site's is that within a sphere whose radius is about 0.4 of its atom's shortest bond.", "The values with spin–orbit coupling rest on a further run, with no atom moved and the spins started along c. All the others leave it out.", "Moments that are too large can reverse the polarisation's sign, as they do in iron.", "r²SCAN puts the magnetic metals Cr, Fe and Co too low in energy beside many of their compounds, so one that has been made can seem unstable, most of all where that element is among its competing phases.", "In our tests r²SCAN made most magnetic metals' net moments too large, a few by over half. A weak moment can be several times too large, and even a large one may not be real.", "The magnetic orders were compared without spin–orbit coupling, which is strong on Rh and Ir, and can change which is lowest."], "caution": "Some of these results are doubtful; see the notes after them.", "structure": {"cell": {"a": 6.608}, "sites": [["Co", "16e", 0.6248, 0.6248, 0.6248], ["Rh", "4a", 0, 0, 0], ["Ir", "4c", 0.25, 0.25, 0.25]], "relaxed_in": "r²SCAN", "starting_structure": "a calculated one from the Alexandria database"}, "values": {"magnetic_order": "ferromagnetic", "kind_of_order_is_decided_in_this_method": true, "net_moment_μB_per_formula_unit": 9.67, "magnetisation_T": 1.56, "site_moments_μB": {"Co": 2.11, "Rh": 0.89, "Ir": 0.87}, "spin_polarisation_at_fermi_level_percent": -63, "with_spin_orbit": {"sizes_of_spin_moments_μB": {"Co": 2.11, "Rh": 0.89, "Ir": 0.84}, "net_spin_moment_μB_per_formula_unit": 9.68}, "without_it_on_the_same_k_points": {"sizes_of_spin_moments_μB": {"Co": 2.12, "Rh": 0.9, "Ir": 0.86}, "net_spin_moment_μB_per_formula_unit": 9.7}, "list_of_orders": [{"order": "parallel spins", "energy_meV_per_magnetic_atom": 0}, {"order": "spins opposed in 1/3 of the Co–Co pairs at 2.34 Å, 1/3 of the Co–Ir pairs at 2.74 Å and 2/3 of the Co–Co pairs at 4.05 Å (no moment on Rh and 0.3 μB on Ir)", "energy_meV_per_magnetic_atom": 273}, {"order": "spins opposed in 1/3 of the Co–Co pairs at 2.34 Å and 2/3 at 4.05 Å (0.3 μB on Rh and no moment on Ir)", "energy_meV_per_magnetic_atom": 277}]}, "ground_state": {"method": "r²SCAN", "program": "dft", "energy_above_hull_meV_per_atom": 1}, "notes_on_the_results": {"notes": ["By their coarse meshes of k-points, the list's energies can be several meV off.", "The polarisation is averaged over about 0.1 eV, and is negative since it favours the minority spin.", "This is the lowest state found from 11 collinear starts. The list's distances and energies, per Co, are from rougher runs with fewer k-points, on the structure relaxed from parallel spins. With the two compared states relaxed and with the full k-points, the best other state lies 255 meV per Co higher. The list leaves out further states, from +360 up."]}}